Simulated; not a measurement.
{"formula": "C6H14AgClN2O4", "space_group": "P2_1/m", "property": "orbital make-up of the electronic states", "method": {"name": "r²SCAN+rVV10, with Löwdin's projections of the states", "program": "our DFT code", "known_error": "In our tests on 61 crystals, our DFT code and VASP agreed within 0.05 eV on a centre and 1 point on a share nine times in ten, but another choice of orbitals often changes a share by 10 to 60% of itself, and typically moves a centre by 0.1 eV, or by 0.3 for an early metal's d and 0.7 for a metal's p."}, "notes": ["Our DFT code projects the states on free atoms' orbitals, made orthogonal by Löwdin's method, and our own script averages over energy, so counts and shares are approximate.", "A shell's centre is the mean energy of the middle 80% of its filled states, over all its element's atoms, and its marks are the means around their 10% and 90% points. Its count includes its share of the bonds, so a formally empty shell has one too.", "What a shell has below the lowest energy that is counted, as in the 2s bands of N, O and F, is left out, so its count can be short.", "Energies are from the valence-band top, and states are counted down to −12 eV. A shell may have gaps between its marks, so its centre is a mean and needn't be a level. Weight in a distant band can pull a mark far out, and the centre too.", "The shares of the highest filled and the lowest empty state are means over any states that are degenerate with them. Those within 0.3 eV can differ, since a flatter band nearby can outweigh that state.", "The remaining notes are on the crystal's structure and ground state.", "r²SCAN+rVV10 puts Cu's and Ag's filled d levels too high, so such a compound's gap is typically 0.6 to 1.1 eV too narrow, and can close."], "caution": "Some of these results are doubtful; see the notes after them.", "structure": {"cell": {"a": 6.211, "b": 9.758, "c": 8.314, "beta": 107.01}, "sites": [["Ag", "2a", 0, 0, 0], ["C", "2e", 0.2537, 0.25, 0.2554], ["C", "2e", 0.6882, 0.25, 0.1935], ["C", "4f", 0.3947, 0.1204, 0.2828], ["C", "4f", 0.4544, 0.6205, 0.8316], ["O", "2e", 0.0982, 0.25, 0.8217], ["O", "2e", 0.4313, 0.25, 0.7361], ["O", "4f", 0.1084, 0.1281, 0.5782], ["N", "4f", 0.2416, 0.0002, 0.2455], ["H", "2e", 0.1428, 0.25, 0.3351], ["H", "2e", 0.148, 0.25, 0.1238], ["H", "2e", 0.7882, 0.25, 0.1049], ["H", "2e", 0.8068, 0.25, 0.3202], ["H", "4f", 0.1535, 0.5062, 0.3314], ["H", "4f", 0.3352, 0.5872, 0.2577], ["H", "4f", 0.3464, 0.5297, 0.8078], ["H", "4f", 0.438, 0.1157, 0.038], ["H", "4f", 0.4991, 0.115, 0.4147], ["Cl", "2e", 0.1858, 0.25, 0.678]], "relaxed_in": "r²SCAN+rVV10", "starting_structure": "a measured one from the Crystallography Open Database"}, "values": {"filled_shells": {"Ag 4d": {"electrons_per_atom": 9.8, "centre_eV": -1.86, "lower_mark_eV": -3.3, "upper_mark_eV": -0.9}, "C 2p": {"electrons_per_atom": 2.9, "centre_eV": -4.54, "lower_mark_eV": -8.6, "upper_mark_eV": -2.0}, "O 2p": {"electrons_per_atom": 4.7, "centre_eV": -3.78, "lower_mark_eV": -8.5, "upper_mark_eV": -1.4}, "N 2p": {"electrons_per_atom": 4.1, "centre_eV": -5.3, "lower_mark_eV": -8.2, "upper_mark_eV": -1.4}, "H 1s": {"electrons_per_atom": 0.6, "centre_eV": -5.11, "lower_mark_eV": -9.5, "upper_mark_eV": -1.9}, "Cl 3p": {"electrons_per_atom": 1.4, "centre_eV": -8.33, "lower_mark_eV": -8.6, "upper_mark_eV": -6.6}}, "shares_within_0.3_eV_of_the_valence_band_top_percent": {"Ag 4d": 46, "N 2p": 20, "O 2p": 5, "C 2p": 3, "H 1s": 2, "the rest": 24}, "shares_within_0.3_eV_of_the_conduction_band_bottom_percent": {"H 1s": 19, "C 2p": 7, "N 2p": 6, "Ag 4d": 4, "O 2p": 4, "Cl 3p": 1, "the rest": 59}, "shares_of_the_highest_filled_state_percent": {"Ag 4d": 41, "N 2p": 21, "O 2p": 8, "C 2p": 3, "H 1s": 2, "the rest": 24}, "shares_of_the_lowest_empty_state_percent": {"H 1s": 18, "C 2p": 6, "N 2p": 6, "Ag 4d": 5, "O 2p": 3, "Cl 3p": 1, "the rest": 62}}, "ground_state": {"method": "r²SCAN+rVV10", "program": "our DFT code", "energy_above_hull_meV_per_atom": 445, "magnetic_order": "none"}, "notes_on_the_results": {"notes": ["The rest of the states lies in shells that aren't named, such as most elements' outer s, or in no orbital, as between the atoms. At the conduction-band bottom it is so large that the named shells are a poor description. Most metals' empty p shells aren't projected on, so their neighbours' counts and shares take in part of that weight.", "The remaining notes are on the crystal's structure and ground state.", "Its volume ends 5% smaller than in the measured structure from which it began. The calculation leaves out thermal and zero-point expansion."]}, "run_times": {"this_property": ["Our DFT code, r²SCAN+rVV10 single point with density of states (56 atoms, 60 k-points, 420-point k-mesh for the density of states): 80 s on 16 vCPUs (AMD EPYC)."]}}